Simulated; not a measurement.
{"formula": "IrAsSe", "space_group": "P2_13", "property": "orbital make-up of the electronic states", "method": {"name": "r²SCAN, with Löwdin's projections of the states", "program": "our DFT code", "known_error": "In our tests on 61 crystals, our DFT code and VASP agreed within 0.05 eV on a centre and 1 point on a share nine times in ten, but another choice of orbitals often changes a share by 10 to 60% of itself, and typically moves a centre by 0.1 eV, or by 0.3 for an early metal's d and 0.7 for a metal's p."}, "notes": ["Our DFT code projects the states on free atoms' orbitals, made orthogonal by Löwdin's method, and our own script averages over energy, so counts and shares are approximate.", "A shell's centre is the mean energy of the middle 80% of its filled states, over all its element's atoms, and its marks are the means around their 10% and 90% points. Its count includes its share of the bonds, so a formally empty shell has one too.", "Energies are from the valence-band top, and states are counted down to −12 eV, or −17 for As 4s, As 4p and Se 4p. A shell may have gaps between its marks, so its centre is a mean and needn't be a level. Weight in a distant band can pull a mark far out, and the centre too.", "The shares of the highest filled and the lowest empty state are means over any states that are degenerate with them. Those within 0.3 eV can differ, since a flatter band nearby can outweigh that state.", "The rest of the states lies in shells that aren't named, such as most elements' outer s, or in no orbital, as between the atoms. Most metals' empty p shells aren't projected on, so their neighbours' counts and shares take in part of that weight.", "These states are calculated without spin–orbit coupling, which would split Ir 5d and Se 4p.", "The remaining notes are on the crystal's structure and ground state.", "The gap in r²SCAN is typically 20 to 30% too narrow, by our tests."], "values": {"filled_shells": {"Ir 5d": {"electrons_per_atom": 7.9, "centre_eV": -2.43, "lower_mark_eV": -5.3, "upper_mark_eV": -0.8}, "As 4s": {"electrons_per_atom": 1.7, "centre_eV": -10.71, "lower_mark_eV": -13.2, "upper_mark_eV": -6.2}, "As 4p": {"electrons_per_atom": 3.3, "centre_eV": -3.44, "lower_mark_eV": -7.2, "upper_mark_eV": -0.7}, "Se 4p": {"electrons_per_atom": 4.2, "centre_eV": -3.92, "lower_mark_eV": -6.9, "upper_mark_eV": -0.7}}, "shares_within_0.3_eV_of_the_valence_band_top_percent": {"Se 4p": 34, "Ir 5d": 30, "As 4p": 29, "As 4s": 1, "the rest": 6}, "shares_within_0.3_eV_of_the_conduction_band_bottom_percent": {"Ir 5d": 43, "As 4p": 21, "Se 4p": 16, "As 4s": 9, "the rest": 11}, "shares_of_the_highest_filled_state_percent": {"Se 4p": 41, "As 4p": 34, "Ir 5d": 19, "the rest": 6}, "shares_of_the_lowest_empty_state_percent": {"As 4p": 56, "Se 4p": 31, "As 4s": 2, "the rest": 11}}, "structure": {"cell": {"a": 5.972}, "sites": [["Ir", "4a", 0.005, 0.005, 0.005], ["As", "4a", 0.6193, 0.6193, 0.6193], ["Se", "4a", 0.3831, 0.3831, 0.3831]], "relaxed_in": "r²SCAN", "starting_structure": "a calculated one from the Materials Project"}, "ground_state": {"method": "r²SCAN", "program": "our DFT code", "energy_above_hull_meV_per_atom": 8, "magnetic_order": "none"}, "notes_on_the_results": {"notes": ["The remaining notes are on the crystal's structure and ground state.", "The crystal lies 8 meV per atom above another structure of this formula, one from OQMD in space group Pca2_1."]}, "run_times": {"this_property": ["Our DFT code, r²SCAN single point with density of states (12 atoms, 5×5×5 k-mesh, 10×10×10 k-mesh for the density of states): 23 s on 16 vCPUs (AMD EPYC)."]}}